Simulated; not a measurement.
{"formula": "Lu4CoCl5", "space_group": "C2/m", "property": "relaxed structure and formation energy", "method": {"name": "r²SCAN+rVV10", "program": "dft"}, "notes": ["The hull is built from a list of measured and predicted phases of these elements, in the same method. Most of those were relaxed by a learned potential and then loosely by DFT, which in a few left the potential's cell as it was.", "In our tests the cohesive energies of 22 transition metals missed by 0.4 eV per atom on average, and a compound carries its elements' errors in proportion.", "A label such as Lu1 counts that element's sites, in the structure's order.", "Our list of phases has no other structure of this formula, so none was compared."], "caution": "Some of these results are doubtful; see the notes after them.", "values": {"formation_energy_eV_per_atom": -1.769, "energy_above_hull_meV_per_atom": 34, "cohesive_energy_eV_per_atom": 4.76, "band_gap_eV": 0.0, "states_at_fermi_level_per_eV_per_atom": 0.11, "unenhanced_sommerfeld_coefficient_mJ_per_K2_per_mol_of_atoms": 0.27, "density_g_per_cm3": 6.4, "volume_Å3_per_atom": 24.27, "magnetic_order": "none", "dimensions_of_bonding": 3, "is_polar": false, "nearest_neighbours_Å": {"Lu–Co": 2.5, "Lu–Cl": 2.67}, "neighbours": {"Lu1": "1 Co at 2.54 Å, 5 Cl (2 at 2.67, 2 at 2.74 and 1 at 2.89 Å) and 6 Lu (2 at 3.51, 2 at 3.62 and 2 at 3.66 Å)", "Lu2": "2 Co at 2.50 Å (94° apart), 4 Cl (2 at 2.87, 1 at 2.89 and 1 at 3.13 Å) and 7 Lu at 3.40 to 3.66 Å", "Co": "6 Lu (4 at 2.50 and 2 at 2.54 Å) [octahedron, angles 86 to 94°]", "Cl1": "4 Lu at 2.87 Å", "Cl2": "3 Lu (2 at 2.67 and 1 at 2.89 Å)", "Cl3": "4 Lu (2 at 2.74, 1 at 2.89 and 1 at 3.13 Å)"}, "shortest_distances_of_other_pairs_Å": {"Co–Co": 3.66}, "lowest_mixture_of_other_formulas": [{"formula": "Lu2Cl3", "space_group": "C2/m", "share_of_atoms": 0.5, "formation_energy_eV_per_atom": -2.114, "structure_is_by_analogy": true}, {"formula": "Lu7CoCl12", "space_group": "R-3", "share_of_atoms": 0.333, "formation_energy_eV_per_atom": -2.128, "structure_is_by_analogy": true}, {"formula": "LuCo", "space_group": "Pm-3m", "share_of_atoms": 0.167, "formation_energy_eV_per_atom": -0.216, "structure_is_by_analogy": true}], "energy_above_that_mixture_meV_per_atom": 34}, "structure": {"cell": {"a": 17.456, "b": 3.661, "c": 7.816, "beta": 103.61}, "sites": [["Lu", "4i", 0.15, 0, 0.0822], ["Lu", "4i", 0.4965, 0, 0.7807], ["Co", "2a", 0, 0, 0], ["Cl", "2c", 0, 0, 0.5], ["Cl", "4i", 0.3265, 0, 0.6629], ["Cl", "4i", 0.3199, 0, 0.1537]], "relaxed_in": "r²SCAN+rVV10", "before_relaxation": {"source": "a guess, made by putting other elements into a known structure and scaling its cell", "space_group": "C2/m", "cell": {"a": 16.618, "b": 4.142, "c": 8.134, "beta": 108.23}, "sites": [["Lu", "4i", 0.1441, 0, 0.0795], ["Lu", "4i", 0.4928, 0, 0.7591], ["Co", "2a", 0, 0, 0], ["Cl", "2c", 0, 0, 0.5], ["Cl", "4i", 0.3243, 0, 0.6831], ["Cl", "4i", 0.3337, 0, 0.1377]]}}, "notes_on_the_results": {"notes": ["DFT reaches this structure both by itself and after a learned potential has taken the relaxation's first steps. No distortion of lower symmetry was looked for, except any that an order of spins or orbitals brings, so the crystal may be unstable against one.", "The states at the Fermi level are averaged over about 0.1 eV. Its bands overlap so little that this average may be what gives it most of them, so they and the Sommerfeld coefficient are only rough.", "Through its 5 Cl, Lu1 shares edges with 4 Lu, and corners with 5 Lu (Lu–Cl–Lu 76 to 178°). Through its 4 Cl, Lu2 shares an edge with 1 Lu, and corners with 9 Lu (Lu–Cl–Lu 76 to 180°). That count leaves out Co.", "The formation energy is relative to hcp Lu (ferromagnetic in r²SCAN+rVV10, unlike the real metal; the moments lower that metal by about 25 meV per Lu atom), ferromagnetic fcc Co (lower in r²SCAN+rVV10 than its usual form) and Cl₂ molecules.", "No lower state came from starting with parallel or opposed spins.", "It has no gap, as the valence and conduction bands overlap, by at least 0.04 eV.", "Its bands, in r²SCAN+rVV10, touch or overlap only slightly, and that functional can close a real gap."], "on_the_method": {"known_error": "On compounds with a large volume per atom in our tests, it missed measured formation enthalpies by 0.06 eV per atom and volumes by 1.7% on average. Its competing phases and elements may have used any of our builds. Put on one zero, their energies agreed within 0.13 meV per atom in nine of ten, but about one magnetic run in fifty ended in another state."}}, "run_times": {"relaxation_and_ground_state": ["The learned potential PET-OMat, first guess at the structure, which DFT may not use (10 atoms): 9 s on 4 vCPUs (AMD EPYC).", "r²SCAN+rVV10 single point, 7 runs (10 atoms): from 20 s (135 k-points, light settings) to 46 s (36 k-points, spin-polarised) on 4 vCPUs (Intel Xeon), summing to 3.2 min.", "r²SCAN+rVV10 single point, 15 runs: from 6 s (10 atoms, 120 k-points, spin-polarised, light settings) to 74 s (20 atoms, 60 k-points, spin-polarised, light settings) on 16 vCPUs, summing to 5.5 min.", "r²SCAN+rVV10 relaxation, 4 runs (10 atoms): from 14 s (160 k-points, 3 steps) to 17 s (60 k-points, 8 steps) on 16 vCPUs (Intel Xeon), summing to 62 s.", "r²SCAN+rVV10 single point with band energies, 3 runs (10 atoms, 192 k-points): from 16 s (bands at 30 k-points) to 27 s (bands at 284 k-points) on 16 vCPUs (Intel Xeon), summing to 65 s.", "Together these used 2.2 vCPU-hours."]}}